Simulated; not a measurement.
{"formula": "Na4Bi3InS8", "space_group": "R-3m", "property": "effective masses", "method": {"name": "r²SCAN without spin–orbit coupling or phonons, as the bare bands' conductivity masses, averaged over each edge's carriers at 300 K", "program": "The DFT code and BoltzTraP2 26.3.1", "known_error": "Without spin–orbit coupling, masses in compounds of Tl, Pb, Bi, Po or At can be far off, and in our tests on two lead chalcogenides were about four times the measured ones or more."}, "notes": ["A carrier's mass is the harmonic mean over directions.", "The distance to the next band is the least at one k-point, among the states within 0.1 eV of the edge.", "Spin–orbit coupling on its heavy atoms can change the masses markedly.", "The calculated cell is nearly 4 copies of a smaller one. That folds the bands, so the next band can be the same one, brought from another wavevector."], "caution": "The crystal's structure or ground state is in some doubt; see the notes after the results.", "structure": {"cell": {"a": 7.99, "c": 20.163}, "sites": [["Na", "3a", 0, 0, 0], ["Na", "9e", 0.5, 0, 0], ["Bi", "9d", 0.5, 0, 0.5], ["In", "3b", 0, 0, 0.5], ["S", "6c", 0, 0, 0.2473], ["S", "18h", 0.1589, 0.8411, 0.577]], "relaxed_in": "r²SCAN", "starting_structure": "a calculated one from the Alexandria database"}, "values": {"electron_mass_mₑ": 0.36, "electron_masses_by_direction_mₑ": {"in the ab plane": 0.34, "along c": 0.42}, "electron_density_of_states_mass_mₑ": 0.35, "effective_density_of_conduction_states_at_300_K_per_cm3": 5.3e+18, "distance_to_the_next_conduction_band_eV": 0.44, "hole_mass_mₑ": 1.9, "hole_masses_by_direction_mₑ": {"in the ab plane": 1.4, "along c": 6.0}, "hole_density_of_states_mass_mₑ": 7.8, "effective_density_of_valence_states_at_300_K_per_cm3": 5.5e+20, "distance_to_the_next_valence_band_eV": 0.0}, "ground_state": {"method": "r²SCAN", "program": "dft", "energy_above_hull_meV_per_atom": 12, "magnetic_order": "none"}, "notes_on_the_results": {"notes": ["The remaining notes are on the crystal's structure and ground state.", "Spin–orbit coupling narrows the gap in r²SCAN little, if at all. In our tests on such compounds of Pb, Bi or Po, that gap was typically 20 to 30% narrower than HSE06's, which may itself be too wide."]}, "run_times": {"this_property": ["r²SCAN single point with band energies, 2 runs (16 atoms, 3×3×3 k-mesh): 11 s (bands at 1 k-point) and 14 s (bands at 24 k-points) on 4 vCPUs (Intel Xeon).", "r²SCAN single point with band energies, 5 runs (16 atoms, 3×3×3 k-mesh): from 9 s to 36 s (both of those: bands at 320 k-points) on 16 vCPUs, summing to 1.7 min.", "BoltzTraP2, band interpolation and Boltzmann transport (16 atoms, 4 bands, 661 irreducible k-points): 22 s on 4 vCPUs (AMD EPYC).", "Together these used 30 vCPU-minutes."]}}